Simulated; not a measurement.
{"formula": "Ca2MnGaO5", "space_group": "Pnma", "property": "lattice thermal conductivity", "of": {"temperature_K": 300}, "method": {"name": "the phonons' Boltzmann equation with three-phonon, four-phonon and isotope scattering but none by electrons or spins, and wave-like tunnelling between branches, on forces from r²SCAN+U", "program": "The DFT code, phono3py 4.13 and FourPhonon 1.3, with our own scripts for the force constants", "known_error": "In our test on six metals, against the lattice's part in published calculations that have the electrons' scattering, three came within 15% and three were about 2 to 4 times too high, and four carbides and nitrides that we checked for their high values were 4 to 9 times too high."}, "notes": ["The crystal is taken as perfectly ordered, and any mixing of its elements on one kind of site, as in a solid solution, would usually lower the conductivity, and greatly if their masses differ widely.", "The conductivity is a mean over directions, for the perfect lattice as it is at 0 K, whether or not that survives to this temperature.", "The force constants were fitted to the forces in 40 randomly displaced supercells, without the long-range forces of Born charges, which need a gap.", "The forces are those of the ferromagnetic state that was calculated, at 0 K. Heat that the spins carry is left out, and so is their scattering of phonons. That scattering would lower the lattice's part, above all where the spins are disordered.", "The strongest bonds set the cubic forces' share, which says little of a loosely held atom.", "The carriers' medians are weighted by the heat that each mode carries, and that of the free path needn't be the product of the other two. These medians follow whichever modes still carry the heat, so more scattering can raise them.", "Branches are counted from the lowest at each wavevector.", "The phonons' mesh has 147 wavevectors, and a listed mode's share of the heat is that of all its equivalent wavevectors together. The modes nearest Γ also stand for the longer waves that the mesh misses, so their shares, and those of the lowest frequencies, depend on the mesh.", "Tunnelling between branches is in the conductivity, and is left out of the shares of the heat and of the medians.", "An element's sites are numbered in the order in which the structure lists them.", "The heat capacity and the diffusivity too are the vibrations' alone.", "The supercells' electrons are smeared by 0.2 eV, which weakens any anomaly that comes from the Fermi surface.", "Wavevectors q are in the reciprocal axes of the conventional cell.", "The remaining notes are on the crystal's structure and ground state.", "r²SCAN+U can choose the wrong magnetic order, or give one to a crystal that really has none."], "caution": "Some of these results are doubtful; see the notes after them.", "values": {"conductivity_W_per_m_K": 3.8, "conductivity_by_axis_W_per_m_K": {"a": 4.1, "b": 3.3, "c": 4.1}, "isotopically_pure_conductivity_W_per_m_K": 3.8, "conductivity_in_100_nm_grains_W_per_m_K": 3.1, "conductivity_by_axis_within_one_100_nm_grain_W_per_m_K": {"a": 3.4, "b": 2.6, "c": 3.4}, "frequency_below_which_heat_is_carried_in_100_nm_grains_cm-1": {"50%": 82, "90%": 343}, "percent_of_heat_by_the_lowest_three_branches_in_100_nm_grains": 42, "lattice_thermal_diffusivity_mm2_per_s": 1.4, "isochoric_heat_capacity_MJ_per_m3_K": 2.7, "heat_carriers": {"median_free_path_nm": 21, "median_speed_km_per_s": 3.4, "median_lifetime_ps": 5.7, "percent_of_heat_capacity_that_carries_half_the_heat": 0.72}, "frequency_below_which_heat_is_carried_cm-1": {"50%": 74, "90%": 290}, "percent_of_heat_by_frequency_cm-1": {"0 to 50": 32, "50 to 100": 37, "100 to 150": 10, "150 to 200": 5, "200 to 250": 4, "250 to 300": 3, "300 to 350": 2, "350 to 400": 1, "400 to 450": 2, "over 450": 4}, "percent_of_heat_by_branch": {"1": 19, "2": 18, "3": 14, "4": 6, "5": 11, "6": 2, "7 to 108": 29}, "modes_that_carry_the_most_heat": [{"branch": 1, "at": "q = (0, 1/3, 0)", "equivalent_wavevectors": 2, "frequency_cm-1": 29, "speed_km_per_s": 4.0, "lifetime_ps": 34, "percent_of_heat": 3.7}, {"branch": 2, "at": "q = (0, 0, 1/7)", "equivalent_wavevectors": 2, "frequency_cm-1": 34, "speed_km_per_s": 3.9, "lifetime_ps": 27, "percent_of_heat": 3.4}, {"branch": 2, "at": "q = (0, 1/3, 0)", "equivalent_wavevectors": 2, "frequency_cm-1": 30, "speed_km_per_s": 3.9, "lifetime_ps": 31, "percent_of_heat": 3.3}, {"branch": 5, "at": "q = (0, 1/3, 1/7)", "equivalent_wavevectors": 4, "frequency_cm-1": 80, "speed_km_per_s": 6.2, "lifetime_ps": 5.9, "percent_of_heat": 3.1}, {"branch": 1, "at": "q = (1/7, 0, 0)", "equivalent_wavevectors": 2, "frequency_cm-1": 33, "speed_km_per_s": 3.6, "lifetime_ps": 25, "percent_of_heat": 2.9}, {"branch": 1, "at": "q = (0, 0, 1/7)", "equivalent_wavevectors": 2, "frequency_cm-1": 32, "speed_km_per_s": 3.6, "lifetime_ps": 27, "percent_of_heat": 2.9}, {"branch": 3, "at": "q = (0, 0, 1/7)", "equivalent_wavevectors": 2, "frequency_cm-1": 58, "speed_km_per_s": 6.1, "lifetime_ps": 9.3, "percent_of_heat": 2.8}, {"branch": 1, "at": "q = (1/7, 1/3, 1/7)", "equivalent_wavevectors": 8, "frequency_cm-1": 43, "speed_km_per_s": 3.7, "lifetime_ps": 7.6, "percent_of_heat": 2.5}], "heat_capacity_weighted_anharmonic_linewidth_percent_of_frequency": 2.9, "cubic_forces_at_classical_thermal_displacements_percent_of_harmonic": 18, "four_phonon_percent_of_heat_carrying_phonons_scattering": 7, "tunnelling_percent_of_conductivity": 21}, "structure": {"cell": {"a": 5.322, "b": 14.975, "c": 5.541}, "sites": [["Ca", "8d", 0.019, 0.1099, 0.4753], ["Mn", "4a", 0, 0, 0], ["Ga", "4c", 0.0459, 0.25, 0.9343], ["O", "4c", 0.3973, 0.25, 0.8756], ["O", "8d", 0.0346, 0.644, 0.9264], ["O", "8d", 0.236, 0.5149, 0.2686]], "relaxed_in": "r²SCAN+U (U = 1.7 eV on Mn)", "starting_structure": "a calculated one from the Materials Project"}, "ground_state": {"method": "r²SCAN+U", "program": "dft", "energy_above_hull_meV_per_atom": 0, "magnetic_order": "ferromagnetic", "kind_of_order_is_decided_in_this_method": false}, "notes_on_the_results": {"notes": ["In r²SCAN+U the crystal has no gap, or one of under 0.1 eV. Heat that electrons carry, which is most of a good metal's, is left out, and so is their scattering of phonons. In our test, InAs, InSb and black phosphorus, whose calculated gaps are under 0.1 eV, came within 13% of their measured conductivities. Cu, TiC and θ-TaN came within 15% of the lattice's part in published calculations that have that scattering, but W was 4 times as high. Al was about 2 to 3.5 times as high as published even without it. TiN, HfN, TaC and NbC, which were checked for their high values, were 4 to 9 times as high as published lattice parts.", "The conductivity would be 6% higher without four-phonon scattering, and 1% lower in the relaxation-time approximation.", "Our own correction for the longest sound waves, which phono3py's mesh samples poorly, gives 14% of the conductivity.", "The grains' walls are taken to scatter every phonon. The conductivity in grains includes 0.80 W/(m K) of tunnelling, which was calculated again with the walls' scattering added to the modes' widths. The values by axis within one grain include tunnelling.", "Tunnelling isn't calculated again for the mean values without four-phonon scattering and with one isotope of each element, but is held at 0.79 W/(m K).", "By the fitted force constants, the lowest optical mode at Γ is 75 cm⁻¹, moving the atoms mostly along a, with 44% of its kinetic energy on Ca, 32% on Mn and 24% on O (19% on O3); and the lowest mode of the waves that double the cell, at q = (0, 1/2, 0), is 44 cm⁻¹, moving the atoms mostly along a, with 31% of its kinetic energy on Ca, 27% on O (12% on O3), 22% on Ga and 21% on Mn. A mode can be low because its atoms are heavy, so these shares needn't show which atom is held most loosely.", "A separate calculation of its harmonic spectrum, by frozen waves, found no imaginary mode at its own wavevectors.", "The remaining notes are on the crystal's structure and ground state.", "The magnetic order is undecided, since the lowest states are too close to rank with confidence.", "The crystal comes out as a metal with its U, which suits insulators: a U favours moments, and an order of charges or orbitals that would open a gap can be missed."]}, "run_times": {"this_property": ["Drawing of randomly displaced supercells: 2 s on 4 vCPUs (AMD EPYC).", "r²SCAN+U single point, 42 runs (spin-polarised): from 1.8 min (108 atoms, 16 k-points) to 9.3 min (180 atoms, 20 k-points) on 16 vCPUs, summing to 3.3 h.", "r²SCAN+U single point, 2 runs (180 atoms, 3×3×3 k-mesh, spin-polarised): 7.6 to 8.1 min each on 32 vCPUs (AMD EPYC).", "phono3py and FourPhonon, phonon Boltzmann transport with three-phonon scattering and randomly sampled four-phonon processes, after a fit of force constants to given forces (36 atoms, 147 three-phonon q-points): 8.4 min on 16 vCPUs (AMD EPYC).", "Together these used 63 vCPU-hours."]}}